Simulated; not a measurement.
{"series": "Knocking Si, kicked with any ligands of its own, off 4H-SiC, along the normal", "what_changes": "the face and its ending, and with them the slab", "about": "These values are gathered from the members' own records, and the series may have further members that aren't given here. A pair of members is compared in the methods that have both. The methods disagree on it if two put it in opposite orders, each by more than any stated margin, and it's otherwise too close to tell if one is within that margin. Signs are counted likewise. A percentage is null where the mean size is within the margin. Agreement between methods doesn't show that they're right.", "quantities": [{"quantity": "the least kick that takes it off, in eV", "methods_and_checks": ["Molecular dynamics in r²SCAN in VASP, on few k-points, with each threshold found to within 3%. Where surfaces are compared, each has one site, chosen for its few bonds to the host, and beside a foreign atom if any is. It needn't be the easiest site. A group's atoms all get the same velocity, and the threshold for a recoil of just one of them could be quite different. A sample was searched again in other functionals. Three thresholds in r²SCAN were checked against electron-beam damage. A threshold's largest part is the energy to free an atom, which was checked by 24 elements' cohesive energies, without zero-point or spin–orbit terms. In r²SCAN those are a mean of 0.36 eV (6%) off, and the differences between elements 0.51 eV (25%), of which 94% have the right sign. The three thresholds meet the marks that were set beforehand, and those differences miss theirs, of 20%. Neither check has a surface of this sort, so it's unchecked."], "members": [{"member": "4H-SiC(000-1), with one H on each top C atom: Si from atom 72, with 4 bonds to C", "r²SCAN": 17.3}, {"member": "4H-SiC(0001), with one H on each top Si atom: SiH from atom 84, with 3 bonds to C", "r²SCAN": 12.9}, {"member": "4H-SiC(0001), with one OH on each top Si atom: Si(OH) from atom 84, with 3 bonds to C", "note": "Its own record lists doubts.", "r²SCAN": 13.4}, {"member": "bare 4H-SiC(11-20): Si from atom 96, with 3 bonds to C", "r²SCAN": 13.4}]}, {"quantity": "the frozen removal energy, in eV", "methods_and_checks": ["In VASP, on few k-points. The energy to take the kicked atoms far away with every atom frozen, theirs and the slab's, as single points on the r²SCAN structure. The slab and the free atoms are each neutral, and each the lowest that a few starting spins led to. The other methods start from r²SCAN's electronic states, and only rVV10 has long-range dispersion. Nothing relaxes, so it's more than a desorption energy. It can't be measured."], "members": [{"member": "4H-SiC(000-1), with one H on each top C atom: Si from atom 72, with 4 bonds to C", "r²SCAN": 13.21, "r²SCAN+rVV10": 13.4, "PBEsol": 13.98, "RPBE": 12.48, "HSE06": 13.7}, {"member": "4H-SiC(0001), with one H on each top Si atom: SiH from atom 84, with 3 bonds to C", "r²SCAN": 10.27, "r²SCAN+rVV10": 10.5, "PBEsol": 10.71, "RPBE": 9.41, "HSE06": 10.54}, {"member": "4H-SiC(0001), with one OH on each top Si atom: Si(OH) from atom 84, with 3 bonds to C", "note": "Its own record lists doubts.", "r²SCAN": 10.14, "r²SCAN+rVV10": 10.48, "PBEsol": 10.45, "RPBE": 8.93, "HSE06": 10.31}, {"member": "bare 4H-SiC(11-20): Si from atom 96, with 3 bonds to C", "r²SCAN": 10.95, "r²SCAN+rVV10": 11.14, "PBEsol": 11.55, "RPBE": 10.21, "HSE06": 11.39}], "agreement": {"margin": 0.1, "all methods": {"on_each_member's_sign": {"agree": 4, "disagree": 0}, "on_each_pair's_order": {"agree": 5, "disagree": 0, "too_close_to_tell": 1}}, "r²SCAN+rVV10 against r²SCAN": {"on_each_member's_sign": {"agree": 4, "disagree": 0}, "on_each_pair's_order": {"agree": 5, "disagree": 0, "too_close_to_tell": 1}, "mean_difference": 0.238, "mean_absolute_difference_as_percent_of_the_mean_size": 2.1, "mean_absolute_difference_in_changes_between_members_as_percent_of_their_mean_size": 5.0}, "PBEsol against r²SCAN": {"on_each_member's_sign": {"agree": 4, "disagree": 0}, "on_each_pair's_order": {"agree": 6, "disagree": 0}, "mean_difference": 0.53, "mean_absolute_difference_as_percent_of_the_mean_size": 4.8, "mean_absolute_difference_in_changes_between_members_as_percent_of_their_mean_size": 15.6}, "RPBE against r²SCAN": {"on_each_member's_sign": {"agree": 4, "disagree": 0}, "on_each_pair's_order": {"agree": 6, "disagree": 0}, "mean_difference": -0.885, "mean_absolute_difference_as_percent_of_the_mean_size": 7.9, "mean_absolute_difference_in_changes_between_members_as_percent_of_their_mean_size": 15.8}, "HSE06 against r²SCAN": {"on_each_member's_sign": {"agree": 4, "disagree": 0}, "on_each_pair's_order": {"agree": 6, "disagree": 0}, "mean_difference": 0.342, "mean_absolute_difference_as_percent_of_the_mean_size": 3.1, "mean_absolute_difference_in_changes_between_members_as_percent_of_their_mean_size": 11.4}}}]}